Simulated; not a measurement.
{"formula": "K3MgIn3Br8", "space_group": "R-3m", "property": "spin–orbit splittings at the band edges", "method": {"name": "r²SCAN with spin–orbit coupling", "program": "dft", "known_error": "In our tests on 11 semiconductors with no atom heavier than tellurium, r²SCAN's split-off energies were typically 5% under the measured ones (in Carrier and Wei, arXiv:cond-mat/0403409), while its gaps are usually too narrow, and its spin splittings have had only one test against measurement (Sakano et al., arXiv:1205.3005)."}, "notes": ["The bands, and so the gap, were made self-consistent with spin–orbit coupling, with no atom moved.", "The crystal has an inversion, which with time reversal keeps every level twofold, so no band's spins are split.", "Coordinates of k are in the reciprocal axes of the conventional cell.", "The remaining notes are on the crystal's structure and ground state.", "The gap of a halide in r²SCAN+rVV10 is typically 25 to 35% too narrow, by our tests."], "values": {"r²SCAN_gap_without_the_coupling_eV": 3.22, "r²SCAN_gap_with_the_coupling_eV": 3.18, "valence_top_at": "zone-boundary point k = (0, 0, 1.5)", "conduction_bottom_at": "zone-boundary point k = (0, 0, 1.5)", "valence_spin_splitting_meV": 0, "valence_spin_splitting_coefficient_α_eV_Å": 0, "conduction_spin_splitting_meV": 0, "conduction_spin_splitting_coefficient_α_eV_Å": 0}, "structure": {"cell": {"a": 9.118, "c": 22.707}, "sites": [["K", "9d", 0.5, 0, 0.5], ["Mg", "3b", 0, 0, 0.5], ["In", "9e", 0.5, 0, 0], ["Br", "6c", 0, 0, 0.2478], ["Br", "18h", 0.1406, 0.8594, 0.5692]], "relaxed_in": "r²SCAN+rVV10", "starting_structure": "a calculated one from the Alexandria database"}, "ground_state": {"method": "r²SCAN+rVV10", "program": "dft", "energy_above_hull_meV_per_atom": 62, "magnetic_order": "none"}, "notes_on_the_results": {"notes": ["Without the coupling, the valence edge at the zone-boundary point k = (0, 0, 1.5) has three levels within 102 meV. With it, the second pair of levels there lies 102 meV lower than the first, and the third 129 meV lower. The closest fit to one threefold level has a split-off energy of 41 meV. That doesn't count as a value, since the fit misses one of the levels by 6.3 meV.", "Without the coupling, the conduction edge isn't a threefold level that lies clear of the other bands, so it gets no split-off energy."]}, "run_times": {"this_property": ["r²SCAN single point, 2 runs (15 atoms): 6 s (16 k-points) and 12 s (4×4×4 k-mesh) on 4 vCPUs (Intel Xeon).", "r²SCAN single point with band energies (15 atoms, 16 k-points, bands at 28 k-points): 13 s on 16 vCPUs (AMD EPYC).", "r²SCAN single point with band energies (15 atoms, 16 k-points, bands at 14 k-points): 12 s on 4 vCPUs (Intel Xeon).", "r²SCAN+SOC single point with band energies (15 atoms, 16 k-points, with a search for the band edges over many further k-points): 18 s on 16 vCPUs (Intel Xeon).", "Together these used 10 vCPU-minutes."]}}